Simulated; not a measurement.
{"formula": "IrI2Br", "space_group": "C2/m", "property": "relaxed structure and formation energy", "method": {"name": "r²SCAN+rVV10", "program": "our DFT code", "known_error": "On layered crystals in our tests, it missed measured formation enthalpies by 0.08 eV per atom and volumes by 1.9% on average. Its competing phases and elements may have used any of our builds. Put on one zero, their energies agreed within 0.13 meV per atom in nine of ten, but about one magnetic run in fifty ended in another state."}, "notes": ["A learned potential took the relaxation's first steps, and DFT finished it. No distortion of lower symmetry was looked for, except any that an order of spins or orbitals brings, so the crystal may be unstable against one.", "The values with spin–orbit coupling rest on a further run, with no atom moved. All the others leave it out. In our tests on six compounds, our DFT code and VASP differed by 0.01 eV per atom on average in the coupling's effect on the formation energy.", "The hull is built from a list of measured and predicted phases of these elements, in the same method. Most of those were relaxed by a learned potential and then loosely by DFT, which in a few left the potential's cell as it was.", "In our tests the cohesive energies of 22 transition metals missed by 0.4 eV per atom on average, and a compound carries its elements' errors in proportion.", "The formation energy is relative to fcc Ir, solid I₂ and solid Br₂.", "Our list of phases has no other structure of this formula, so none was compared.", "In our tests on compounds of Rh, Ir, Pd, Pt or Au with oxygen or a halogen, the gap in r²SCAN+rVV10 was typically 30 to 50% narrower than HSE06's, which may itself be too wide."], "values": {"formation_energy_eV_per_atom": -0.255, "energy_above_hull_meV_per_atom": 7, "cohesive_energy_eV_per_atom": 3.25, "band_gap_eV": 1.36, "gap_is_direct": false, "least_direct_gap_eV": 1.47, "density_g_per_cm3": 7.07, "volume_Å3_per_atom": 30.89, "magnetic_order": "none", "formation_energy_with_spin_orbit_eV_per_atom": -0.236, "band_gap_with_spin_orbit_eV": 1.32, "least_direct_gap_with_spin_orbit_eV": 1.4, "dimensions_of_bonding": 2, "is_polar": false, "nearest_neighbours_Å": {"Ir–Br": 2.53, "Ir–I": 2.64}, "neighbours": {"Ir": "2 Br at 2.53 Å and 4 I (2 at 2.64 and 2 at 2.66 Å) [IrBr₂I₄ octahedron, angles 85 to 92°]", "I": "2 Ir at 2.64 and 2.66 Å (95° apart)", "Br": "2 Ir at 2.53 Å (95° apart)"}, "shortest_distances_of_other_pairs_Å": {"Ir–Ir": 3.75}, "lowest_mixture_of_other_formulas": [{"formula": "IrI3", "space_group": "Fddd", "share_of_atoms": 0.667, "formation_energy_eV_per_atom": -0.198, "structure_is_by_analogy": true}, {"formula": "IrBr3", "space_group": "Fddd", "share_of_atoms": 0.333, "formation_energy_eV_per_atom": -0.388, "structure_is_by_analogy": true}], "energy_above_that_mixture_meV_per_atom": 7}, "structure": {"cell": {"a": 6.757, "b": 11.421, "c": 6.744, "beta": 108.28}, "sites": [["Ir", "4g", 0, 0.1641, 0], ["I", "8j", 0.2455, 0.3255, 0.2317], ["Br", "4i", 0.21, 0, 0.2211]], "relaxed_in": "r²SCAN+rVV10", "before_relaxation": {"source": "a calculated one from the Open Quantum Materials Database", "space_group": "C2/m", "cell": {"a": 6.836, "b": 11.543, "c": 6.832, "beta": 108.76}, "sites": [["Ir", "4g", 0, 0.1642, 0], ["I", "8j", 0.2485, 0.3241, 0.2296], ["Br", "4i", 0.2096, 0, 0.2179]]}}, "notes_on_the_results": {"notes": ["Through its 4 I and 2 Br, Ir shares edges with 3 Ir.", "The strongest bonds, judged by their lengths, form layers, and the shortest contact between those is I–I at 3.99 Å.", "No moments survive from a start with parallel spins.", "The band gap is indirect, from the zone-boundary point k = (0.5, 0.5, 0) to a point near k = (0.11, 1, 0.39). The least direct gap lies at a point near k = (0.07, 1, 0.41). Here k is in the reciprocal axes of the conventional cell."]}, "run_times": {"relaxation_and_ground_state": ["The learned potential PET-MAD, first guess at the structure, which DFT may not use (8 atoms): 11 s on 4 vCPUs (Intel Xeon).", "Our DFT code, r²SCAN+rVV10 single point, 2 runs (8 atoms): 10 s (3×3×3 k-mesh) and 18 s (32 k-points, spin-polarised) on 4 vCPUs (Intel Xeon).", "Our DFT code, r²SCAN+rVV10 relaxation (8 atoms, 32 k-points, 7 steps): 27 s on 4 vCPUs (Intel Xeon).", "Our DFT code, r²SCAN+rVV10 relaxation (8 atoms, 180 k-points, 4 steps): 16 s on 16 vCPUs (Intel Xeon).", "Our DFT code, r²SCAN+rVV10 single point with band energies (8 atoms, 36 k-points, bands at 89 k-points): 5 s on 16 vCPUs (AMD EPYC).", "Our DFT code, r²SCAN+rVV10 single point with band energies, 2 runs (8 atoms, 36 k-points): 21 s (bands at 40 k-points) and 25 s (bands at 46 k-points) on 4 vCPUs (Intel Xeon).", "Our DFT code, r²SCAN+rVV10+SOC single point with band energies (8 atoms, 3×3×3 k-mesh, bands at 13 k-points): 10 s on 16 vCPUs (Intel Xeon).", "Together these used 16 vCPU-minutes."]}}